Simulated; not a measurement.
{"formula": "AgGaTeSe", "space_group": "Cc", "property": "point defect", "of": {"defect": "Ag vacancy"}, "method": {"name": "r²SCAN+rVV10 supercell at one k-point, searched from several starting structures in PBEsol, corrected for its size, and set against HSE06's band edges", "program": "VASP 6.6.1, with our DFT code for the band edges and the permittivity, and pydefect 0.10.1 for the correction", "known_error": "This sort of defect wasn't checked systematically, but donors' levels deeper than 0.1 eV were 0.4 eV from measured ones on average, and anion vacancies' 0.6 eV; formation energies were 0.5 eV off for Schottky and Frenkel pairs, nearly all in halides, and a like calculation of neutral oxygen vacancies was 0.8 eV off."}, "notes": ["Charges from +1 to −1 were calculated, in a supercell of 48 atoms whose images lie 11.2 Å apart. There, at one mean-value k-point, away from Γ, VASP relaxed six defect structures with PBEsol, and then, with r²SCAN+rVV10, the best at each charge that the defect held. A relaxation stops, often at its first step in the second functional, once it is predicted to gain under 4 meV more in the first or 8 meV in the second, and that gain is counted. One that runs out of steps may have up to 50 meV left. The size correction (after Kumagai and Oba) uses a static permittivity of 11.2 to 11.7 by axis.", "The remaining notes are on the crystal's structure and ground state.", "r²SCAN+rVV10 puts Cu's and Ag's filled d levels too high, so such a compound's gap is typically 0.6 to 1.1 eV too narrow, and can close."], "values": {"host_band_gap_eV": 1.29, "stable_charges": [0, -1], "transition_levels": [{"charges": "0/-1", "above_valence_band_eV": 0.03, "below_conduction_band_eV": 1.26, "kind": "shallow acceptor"}], "formation_energy_with_fermi_level_at_valence_band_top_eV": {"0": 0.66, "-1": 0.69}, "formation_energy_with_fermi_level_in_mid_gap_eV": 0.04, "growth_for_these_energies": {"favours_the_defect": "most", "chemical_potentials_from_elements_at_0_K_eV": {"Ag": -0.12}, "in_equilibrium_with": ["the phases into which the crystal would decompose, in its place", "elemental Te", "solid Ag₂Te from the Materials Project"]}, "opposite_growth": {"chemical_potentials_from_elements_at_0_K_eV": {"Ag": 0.0}, "in_equilibrium_with": ["the phases into which the crystal would decompose, in its place", "elemental Ag"], "adds_to_formation_energy_eV": 0.12}}, "structure": {"cell": {"a": 8.706, "b": 8.704, "c": 7.113, "beta": 126.12}, "sites": [["Ag", "4a", 0, 0.135, 0], ["Ga", "4a", 0.0229, 0.3848, 0.4991], ["Te", "4a", 0.152, 0.1351, 0.7505], ["Se", "4a", 0.1268, 0.3899, 0.2485]], "relaxed_in": "r²SCAN+rVV10", "starting_structure": "a calculated one from the Open Quantum Materials Database"}, "ground_state": {"method": "r²SCAN+rVV10", "program": "our DFT code", "energy_above_hull_meV_per_atom": 12, "magnetic_order": "none"}, "notes_on_the_results": {"notes": ["Aligned by the mean electrostatic potential, HSE06's valence-band top lies 0.30 eV below r²SCAN+rVV10's, and its conduction-band bottom 0.24 eV above r²SCAN+rVV10's, whose gap is 0.75 eV with the supercell's settings. These values leave out spin–orbit coupling, which narrows the ground state's gap by 0.09 eV. Unless it is said below, a deep level stays put while those edges move, so its depth changes by that edge's shift.", "The level (0/−1) is shallow: no deeper state of its hole was found by a search that began in PBEsol, and a hydrogen-like model with a calculated band mass of 0.32 free-electron masses binds it by roughly 0.033 eV.", "At a charge of −1, its 2 nearest Se (at first 2.64 Å away) move about 0.15 Å inwards, and its 2 nearest Te (at first 2.77 Å away) move about 0.25 Å inwards.", "These energies put the crystal 12 meV per atom above its competing phases of other formulas, which is within the functional's error, so it is taken as level with them, which narrows the chemical potentials' range or fixes them.", "With the Fermi level less than 0.60 eV below the conduction-band bottom its energy is below zero, so it would form until it had pushed the Fermi level back."]}, "run_times": {"this_property": ["Our DFT code, r²SCAN single point, 2 runs (8 atoms): 15 s (48 k-points) and 31 s (180 k-points) on 4 vCPUs (AMD EPYC).", "Our DFT code, r²SCAN single point with band energies (8 atoms, 5×5×5 k-mesh, bands at 171 k-points): 18 s on 16 vCPUs (AMD EPYC).", "Our DFT code, r²SCAN single point with band energies, 2 runs (8 atoms): 15 s (80 k-points, bands at 4 k-points) and 20 s (5×5×5 k-mesh, bands at 5 k-points) on 4 vCPUs (AMD EPYC).", "Our DFT code, HSE06 single point with band energies (8 atoms, 75 k-points, bands at 1 k-point): 1.8 min on 16 vCPUs (AMD EPYC).", "Our DFT code, HSE06 single point (8 atoms, 75 k-points): 94 s on 16 vCPUs (AMD EPYC).", "Our DFT code, r²SCAN DFPT Γ-point phonons, permittivity and Born charges with their ground state (8 atoms, 5×5×5 k-mesh, 294-point k-mesh for the density and further k-points of its own for the field's response): 3.2 min on 16 vCPUs (AMD EPYC).", "pydefect, finite-size charge corrections, 5 runs: 2 s each on 4 vCPUs (AMD EPYC), summing to 10 s.", "Its runs, timed or not, include those on the perfect crystal, and any on an element, but not those behind its hull of competing phases."]}}